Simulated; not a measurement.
{"formula": "Ba3BiO", "space_group": "Pm-3m", "property": "optical response and colour of a metal", "method": {"name": "r²SCAN+rVV10", "program": "dft", "known_error": "In our tests on 21 metals, its reflectance near 633 nm missed the measured one by 4 percentage points in the median, but by 19 to 28 in copper, TiN and AuAl₂, and in an earlier test by 38 in VN."}, "notes": ["The spectrum is that of independent particles, without local fields or spin–orbit coupling. The free electrons' damping isn't calculated, but taken as 0.1 eV. The transitions between bands are smeared by 0.1 eV, and their lifetimes, which would smooth peaks and dips, are left out.", "A reflectance is a flat surface's at normal incidence, and the colour is that of its mirror reflection in daylight. They and ε are means over polarisations. The film is free-standing and has that mean ε, and the sunlight is AM1.5G. The sphere is far smaller than the wavelength, and a value for a range is a mean over photon energy. The dip is the lowest clear local minimum from 390 to 750 nm, and its place is only rough.", "The lowest plasmon is taken as the first energy at which ε₁ rises through zero with an ε₂ under 2, or under 5 if that zero is sharp. The strongest peak of energy loss can lie far higher."], "structure": {"cell": {"a": 5.412}, "sites": [["Ba", "3c", 0, 0.5, 0.5], ["Bi", "1a", 0, 0, 0], ["O", "1b", 0.5, 0.5, 0.5]], "relaxed_in": "r²SCAN+rVV10", "starting_structure": "a calculated one from the Alexandria database"}, "values": {"unscreened_plasma_energy_of_free_electrons_eV": 3.44, "lowest_plasmon_eV": 1.56, "interband_onset_eV": null, "width_of_clear_window_above_plasmon_eV": 0.0, "reflectance_percent": {"450 nm": 34, "550 nm": 26, "633 nm": 17, "650 nm": 15}, "permittivity_at_633_nm": {"ε1": 5.4, "ε2": 1.2}, "dip_in_reflectance": {"wavelength_nm": 730, "reflectance_percent": 4}, "interband_ε2": {"0.5 eV": 18, "0.75 eV": 14, "1 eV": 8.9, "1.25 eV": 3.8, "1.5 eV": 1.2, "2 eV": 1.2, "3 eV": 10, "5 eV": 3.9}, "colour_CIELAB": {"L*": 57, "a*": -7, "b*": -13, "C*": 15}, "sunlight_absorbed_by_an_opaque_piece_percent": 60, "daylight_through_a_10_nm_film_percent": 64, "absorption_of_a_small_sphere_in_water_um2_per_um3": {"400 to 700 nm": 9.1, "700 to 1350 nm": 21}, "mean_interband_ε2_from_800_to_2500_nm": 8.1}, "ground_state": {"method": "r²SCAN+rVV10", "program": "dft", "energy_above_hull_meV_per_atom": 25, "magnetic_order": "none"}, "notes_on_the_results": {"notes": ["With the transitions between bands, the lowest plasmon lies at 1.56 eV, where the mean ε₁ rises through zero and ε₂, with the free electrons' part, is 1.6.", "Up to 8 eV, the mean ε₂ of the transitions between bands has local peaks of 10 at 3.0 eV and 5.1 at 5.5 eV. It is already over 1 at 0.3 eV, the lowest energy that is looked at, so no onset is given. But it falls under 1 higher up. Counting only energies below 5 eV, it stays there longest from 1.63 eV, and that stretch ends at 1.94 eV. It is over 1 at the plasmon, so no clear window, in which it would stay under 1, opens there.", "Between 0.5 and 5 eV, a small sphere of it in water absorbs with its most prominent peak at 1.40 eV, where its cross-section for each volume is 66 μm² per μm³ and ε is −3.0 + 2.1i. By 5 eV that cross-section has risen further, to 80. The sphere's plasmon needs ε₁ near −3.5 and a small ε₂."]}, "run_times": {"this_property": ["r²SCAN+rVV10 single point with independent-particle optics (5 atoms, 500 k-points, 58 empty bands): 2.8 min on 4 vCPUs (AMD EPYC)."]}}